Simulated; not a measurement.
{"material": "Fm-3m ZrO₂(110) on Im-3m W(110)", "what": "A dielectric film's permittivity, and the inverse capacitance of its ideal interface, calculated in r²SCAN+rVV10", "check_against_measurements": "The interface capacitance from this method failed its check against measurements, so it is only an ideal, abrupt interface's and shouldn't be taken for a real device's. On six measured capacitors it did worse than guessing, being about 60 m²/F too low for two of amorphous Al₂O₃, for which sapphire stood in, and from 7 too low to 9 too high for the others. The permittivities were far better than guessing, but also missed the bars that were set beforehand: the static one through a few crystals with soft modes, and the electronic one narrowly.", "cell": {"method": "Both lattices are from r²SCAN+rVV10 in VASP, and the electrode is strained to fit the film. This is the pair's smallest fit, whose faces needn't be those that would grow. The learned potential PET-MAD, with D3's dispersion, relaxed 32 placings and chose the endings and how the two lie. r²SCAN+rVV10 in our DFT code then relaxed the stack to 0.01 eV/Å, within any symmetry that it nearly had, and with the electrode's last 3 Å held where that potential left it. The DFT runs have no spin. It wasn't searched for unstable modes, and nothing tests whether the two would react.", "film": {"bulk_lattice_lengths_A": [5.081, 5.081, 5.081], "atoms": 108, "thickness_between_outer_atoms_A": 20.3, "plane_at_the_interface_before_relaxing": "3 Zr and 6 O"}, "electrode": {"bulk_lattice_lengths_A": [3.159, 3.159, 3.159], "atoms": 40, "thickness_between_outer_atoms_A": 9.0, "plane_at_the_interface_before_relaxing": "8 W", "strain_in_the_plane": "−1.5% and −1.5%"}, "shortest_distance_across": "2.24 Å, from the electrode's W to the film's O"}, "definitions": "The permittivity is along the film's normal. For a film of thickness t, 1/C per area is t/(ε ε₀) plus this one interface's inverse capacitance, and a capacitor's other interface adds its own. t counts from where the film would begin if all its atoms had the density of its middle, and each Å by which that plane is moved into the film adds 11.29/ε m²/F. A negative value only means that the film acts thinner than t. The added oxide thickness is the same quantity in Å of SiO₂. The electrode's imperfect screening is included. A small part of that, the Fermi level's rise within its bands, was worked out from its levels outside the program. Here t counts from 1.36 Å above the electrode's highest atom. Our DFT code's own output counts t from the input's dielectric_boundary, midway between the two sides, and lacks that small part, so it prints another value.", "with_relaxed_ions": {"method": "r²SCAN+rVV10, on 4×3 k-points with 0.15 eV of Gaussian smearing. A charged sheet over the film draws in 3×10¹² holes per cm², and the values come from a straight line through the potential's change in the film. The ions relax in its field, at 0 K, with the film free along its normal and in shear but clamped in its plane. Constant forces cancel those that the first relaxation left. Electrons were tried first, with frozen ions, and gave no value.", "program": "Our DFT code (PAW, 500 eV)", "known_error": "The permittivity was a median of 4% from measurements at room temperature, on 39 crystals, but four of the five measured above 30 came out 18 to 110% too high. The inverse capacitance failed its check, and in trials on about 40 stacks a thicker film, a tighter relaxation or an electrode's finer k-mesh moved it by up to 0.8 m²/F, but for one that then fell into another structure.", "warnings": ["Some of these results are doubtful; see the notes after them."], "errors_from_the_lines_bend_and_any_leak_alone": {"permittivity": 1.0, "inverse_capacitance_m2_per_F": 0.1}, "static_permittivity": 37.4, "inverse_interface_capacitance_m2_per_F": -0.2, "added_oxide_thickness_A": -0.1, "notes_on_the_results": {"warnings": ["The gate stack's results may be inaccurate because the permittivity varies by 3.2% near the middle of the film. Use a thicker film of one material.", "So high a permittivity rests on a soft mode, and is very sensitive to the lattice and the temperature."]}}, "with_frozen_ions": {"method": "r²SCAN+rVV10, on 4×3 k-points with 0.15 eV of Gaussian smearing. A charged sheet over the film draws in 3×10¹² holes per cm², and the values come from a straight line through the potential's change in the film. The ions are frozen. Electrons were tried first, with frozen ions, and gave no value.", "program": "Our DFT code (PAW, 500 eV)", "known_error": "The permittivity was 5% too high on average, against 36 measured crystals. This inverse capacitance wasn't compared with measurements. A k-mesh twice as fine moved it by up to 0.3 m²/F on ten electrodes. VASP repeated it within 0.5 on five of the six stacks that had a value in both codes.", "errors_from_the_lines_bend_and_any_leak_alone": {"permittivity": 0.02, "inverse_capacitance_m2_per_F": 0.09}, "electronic_permittivity": 5.33, "inverse_interface_capacitance_m2_per_F": -1.7, "added_oxide_thickness_A": -0.6}, "bulk_crystal": {"method": "The dielectric response of the film's bulk crystal in r²SCAN+rVV10, along the film's normal, at 0 K and in a fixed cell", "program": "our DFT code", "known_error": "Against measurements, the electronic value was 5% too high on average (41 crystals). The static one was a median of 5% off (43), but up to 60% too high where a mode is soft, and over three times too high in rutile.", "pressure_at_this_lattice_GPa": -0.4, "static_permittivity": 37.8, "electronic_permittivity": 5.33}, "structure": {"about": "As relaxed above. The first 108 atoms are the film's.", "cell_in_the_plane_A": [[3.593, 5.081], [-7.185, 5.081]], "symbols": "Zr O O Zr O O Zr O O Zr O O Zr O O Zr O O Zr O O Zr O O Zr O O Zr O O Zr O O Zr O O Zr O O Zr O O Zr O O Zr O O Zr O O Zr O O Zr O O Zr O O Zr O O Zr O O Zr O O Zr O O Zr O O Zr O O Zr O O Zr O O Zr O O Zr O O Zr O O Zr O O Zr O O Zr O O Zr O O Zr O O W W W W W W W W W W W W W W W W W W W W W W W W W W W W W W W W W W W W W W W W", "positions_A": "-1.80 7.63 36.80; -3.59 8.85 37.05; -3.59 6.40 37.08; -3.59 5.08 35.44; -1.80 6.34 35.25; -5.39 3.82 35.23; -1.80 7.62 33.35; -3.61 8.89 33.45; -3.59 6.36 33.44; -3.60 5.08 31.70; -1.80 6.35 31.62; -5.39 3.82 31.67; -1.79 7.62 29.82; -3.57 8.89 29.85; -3.59 6.35 29.83; -3.59 5.09 28.08; -1.77 6.35 28.07; -5.38 3.82 28.02; -1.81 7.62 26.24; -3.62 8.89 26.24; -3.59 6.36 26.32; -3.59 5.07 24.48; -1.88 6.35 24.46; -5.40 3.81 24.47; -1.79 7.62 22.66; -3.61 8.90 22.71; -3.58 6.36 22.54; -3.65 5.06 20.88; -1.65 6.37 20.79; -1.79 8.91 20.95; -1.80 7.54 19.02; -3.46 8.86 19.01; -3.61 6.35 19.22; -3.57 5.10 17.37; -1.94 6.38 17.29; -1.91 8.92 16.75; -5.39 7.62 36.81; 0.00 3.77 37.08; 0.00 1.32 37.05; -3.59 10.16 35.41; -5.38 6.34 35.24; 1.78 3.82 35.24; 1.80 2.54 33.35; 0.00 3.81 33.44; 0.02 1.28 33.45; 0.00 0.00 31.70; -5.39 6.35 31.63; 1.80 3.82 31.63; 1.80 2.54 29.81; 0.00 3.81 29.83; -0.03 1.27 29.85; 0.00 0.00 28.07; -5.42 6.36 28.07; 1.82 3.81 28.07; 1.80 2.54 26.24; 0.00 3.81 26.32; 0.03 1.27 26.24; 0.00 0.00 24.47; -5.32 6.35 24.44; 1.72 3.82 24.44; 1.80 2.54 22.60; -0.01 3.80 22.54; 0.02 1.27 22.71; 3.59 5.08 20.92; -5.50 6.37 20.82; 1.91 3.80 20.82; -5.39 7.62 18.98; 0.02 3.81 19.22; -0.13 1.31 19.01; 3.59 5.08 17.36; -5.29 6.32 17.29; 1.69 3.85 17.29; -1.79 2.54 36.80; -3.60 3.77 37.06; 0.01 6.40 37.06; 0.00 5.08 35.44; 1.79 6.34 35.23; -1.79 3.83 35.25; -1.80 2.55 33.35; -3.57 3.81 33.45; -0.02 6.36 33.45; 0.00 5.09 31.70; 1.80 6.35 31.67; -1.80 3.81 31.62; -1.80 2.54 29.82; -3.62 3.81 29.86; 0.03 6.36 29.86; 0.00 5.08 28.08; -1.80 1.27 28.02; -1.83 3.81 28.07; -1.78 2.55 26.24; -3.57 3.82 26.22; -0.02 6.35 26.22; 0.00 5.09 24.48; 1.81 6.36 24.47; -1.72 3.81 24.46; -1.80 2.54 22.66; -3.57 3.81 22.73; -0.03 6.36 22.73; 0.06 5.10 20.88; -1.80 1.26 20.95; -1.94 3.80 20.79; -1.79 2.63 19.02; -3.76 3.78 18.98; 0.17 6.38 18.98; -0.03 5.07 17.37; -1.68 1.24 16.75; -1.65 3.79 17.29; -2.25 6.35 6.00; -1.35 7.62 8.18; -2.25 6.35 10.45; -1.34 7.61 12.71; -2.20 6.34 14.99; 1.35 3.81 6.00; 2.25 5.08 8.18; 1.35 3.82 10.44; 2.25 5.08 12.70; 1.39 3.79 14.99; -3.14 8.89 6.00; -5.84 5.08 8.18; -3.14 8.89 10.45; -5.84 5.09 12.70; -3.13 8.88 14.87; -4.04 3.81 6.00; -3.14 5.08 8.18; -4.04 3.81 10.46; -3.14 5.09 12.72; -4.11 3.77 14.91; 0.45 6.35 6.00; -2.25 2.54 8.18; 0.45 6.36 10.46; -2.25 2.56 12.71; 0.52 6.40 14.91; -0.45 1.27 6.00; 0.45 2.54 8.18; -0.45 1.27 10.45; 0.45 2.56 12.70; -0.47 1.29 14.87; -4.94 6.35 6.00; -4.04 7.62 8.18; -4.94 6.35 10.44; -4.05 7.61 12.70; -4.99 6.38 14.99; -1.35 3.81 6.00; -0.45 5.08 8.18; -1.35 3.82 10.45; -0.45 5.08 12.72; -1.40 3.83 14.99"}, "run_times": ["structure search with the learned potential PET-MAD and D3 (148 atoms): 330 s on 16 vCPUs (AMD EPYC).", "r²SCAN+rVV10 relaxation of the stack in our DFT code (148 atoms): 546 s on 16 vCPUs (AMD EPYC).", "r²SCAN+rVV10 gating of the stack with frozen ions in our DFT code, 2 runs (148 atoms): 505 to 511 s each on 16 vCPUs (AMD EPYC).", "r²SCAN+rVV10 gating of the stack with relaxed ions in our DFT code (148 atoms): 1,452 s on 32 vCPUs (AMD EPYC).", "r²SCAN+rVV10 dielectric response of the bulk crystal in our DFT code (3 atoms): 14 s on 16 vCPUs (AMD EPYC)."]}